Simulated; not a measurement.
{"title": "The residual resistivity of IrAl (CsCl type) with H between the sites, 11.8 for each 100 of all its sites", "composition, at.%": {"Ir": 44.7, "Al": 44.7, "H": 10.5}, "the perfect crystal": "IrAl (CsCl type), Pm-3m (221)", "series": ["The residual resistivity of IrAl (CsCl type) with H between the sites", "The residual resistivity of IrAl (CsCl type) with defects, about 12 for each 100 of all the crystal's sites", "The residual resistivity of conductors with H between the sites, about 12 for each 100 of all the crystal's sites"], "method": "The Kubo–Greenwood formula, summed by our own script on the levels and velocities of plane-wave PAW DFT in VASP 6.6.1, in r²SCAN, PBEsol and LDA, all on structures that PBEsol relaxed at 400 eV on 2×2×2 k-points. Each method has one self-consistent run on each cell, on 8 other inequivalent k-points, at 400 eV, with a Gaussian smearing of 0.1 eV and the PBE PAW datasets H, Al and Ir. The runs have no spin, and no moments were tried. A periodic cell conducts perfectly by itself, so each one's conductivity, as a mean over directions, was summed with an added scattering rate η of 0.1 to 0.5 eV (a Lorentzian's half width), and fitted to 1/(ρ + aη) + cη. The result is the cells' mean ρ, and the extrapolation is our own. The atoms are at rest, so it leaves out phonons, as well as grain boundaries, surfaces, spin–orbit coupling and localisation beyond the cell.", "structures found by": "Three supercells of different shapes each had 106 Ir and 106 Al sites. In each, 25 H atoms were put at random, but at least 2.1 Å apart, on images of one place. That place is the lowest that the learned potential PET-MAD found for a lone one, by relaxing it from 4 holes and points between neighbours. Each cell was shaken and relaxed on PET-MAD, and PBEsol then relaxed its atoms and its cell. The disorder is frozen in, and wasn't annealed. We didn't calculate whether the crystal would hold so much, or would hold it in this form, so a real film may instead have other defects, clusters or a second phase.", "our tests": "We compared about 680 of our results with about 3 defects for each 100 sites, in PBEsol, with the dilute limit by another method and program, which they needn't match exactly. In hosts with ample carriers, about 530 defects with no spin gave a median of 0.99 times that limit, with four fifths between 0.78 and 1.22 times, and all between 0.3 and 2.5. Another 70 weak scatterers, whose limit is under 5 µΩ·cm, gave 0.8 to 2.3 times, and 34 that were run with spin 0.2 to 1.9. In semimetals and other hosts with few carriers, 46 gave 0.1 to 3.3 times. That leaves out the cases that we call unresolved and ten whose guests lay in another place, and no larger amount was compared. The functionals share these errors, so their spread is no bound on them.", "lab check": "This method narrowly passed its lab check on crystals. r²SCAN (or PBEsol, for three with moments) was off by a factor of 1.32 on average, where our limit for passing is 1.35, against the measured residual resistivities of 21 crystals with 2 to 26% of vacancies or solutes. It gave 0.6 to 1.3 times the measured value, but 3.5 times for one nitride whose perfect crystal is unstable. It put in the right order all ten pairs that differ only in amount, and whose measured values differ by over 20%. None had interstitials or exchanged atoms, and none was of NiAl, TiN, Ru, Mo, Rh or Ir.", "doubts": ["Spin–orbit coupling, which these values lack, raised the resistivity of a lone defect of their sort by 67% in our other runs.", "Some of these results are doubtful; see the notes after them."], "results": {"r²SCAN": {"the residual resistivity, in µΩ·cm": 48.0, "the same from each cell alone, µΩ·cm": [18.6, 83.9, 41.5], "the same from η of 0.2 to 0.6 eV, µΩ·cm": 53.1, "the same for the perfect crystal, which should give zero, µΩ·cm": 1.2, "states at the Fermi level, per eV and atom": 0.21, "the perfect crystal's states there": 0.18}, "PBEsol": {"the residual resistivity, in µΩ·cm": 44.7, "the same from each cell alone, µΩ·cm": [17.3, 78.3, 38.5], "the same from η of 0.2 to 0.6 eV, µΩ·cm": 50.0, "the same for the perfect crystal, which should give zero, µΩ·cm": 2.0, "states at the Fermi level, per eV and atom": 0.23, "the perfect crystal's states there": 0.19}, "LDA": {"the residual resistivity, in µΩ·cm": 43.5, "the same from each cell alone, µΩ·cm": [16.5, 77.0, 37.1], "the same from η of 0.2 to 0.6 eV, µΩ·cm": 48.9, "the same for the perfect crystal, which should give zero, µΩ·cm": 2.2, "states at the Fermi level, per eV and atom": 0.24, "the perfect crystal's states there": 0.19}}, "the methods' range, as % of their mean": 10, "the resistivity over the number of defects for each 100 of all the sites, µΩ·cm": {"r²SCAN": 4.1, "PBEsol": 3.8, "LDA": 3.7}, "the relaxed cells, in PBEsol": {"density, g/cm³": 13.1, "the perfect crystal's density, g/cm³": 13.6, "swelling over the perfect crystal with as many sites, % by volume (unsure by 0.5 points or more)": 4.2, "a guest's mean number of host atoms within 1.25 times its distance from the second nearest": {"Al": 2.7, "Ir": 2.0}, "the largest principal strain of any cell against the perfect crystal, at equal volumes, % (unsure by up to 2 points)": 7.1, "rms move of the atoms from their sites, Å": 0.14, "shortest and typical distance from an atom of the first element to the nearest of the second, Å": {"H–H": [1.66, 2.73], "H–Al": [1.85, 2.02], "H–Ir": [1.62, 1.71], "Al–Al": [2.67, 2.89], "Al–Ir": [2.39, 2.55], "Ir–Ir": [2.72, 2.91]}}, "the first cell": {"vectors, Å": [[-0.002, -11.722, 5.859], [3.264, -5.861, -11.718], [16.225, 2.922, 2.909]], "atoms, Å": [["H", 11.39, -5.86, -2.9], ["H", 1.66, -8.84, -0.03], ["H", 11.49, -11.69, -2.91], ["H", 11.31, -5.86, 2.96], ["H", 17.87, -8.79, -5.88], ["H", 9.13, -3.0, -1.58], ["H", 10.37, -8.83, 1.41], ["H", 4.91, -11.7, -5.86], ["H", 10.38, -13.08, -2.91], ["H", 14.65, -5.88, -5.89], ["H", 12.43, -2.92, -4.46], ["H", 10.27, -1.56, 2.81], ["H", 14.56, -8.81, -2.95], ["H", 1.66, -8.77, -2.88], ["H", 6.46, -6.64, -7.35], ["H", 6.49, -4.44, -6.74], ["H", 10.4, -2.97, 1.56], ["H", 1.65, -11.66, 0.01], ["H", 16.79, 0.03, -1.47], ["H", 5.79, -13.18, 0.06], ["H", 7.04, -14.7, -4.34], ["H", 9.12, -10.29, -5.84], ["H", 11.36, -5.85, 5.76], ["H", 5.86, -11.66, 4.39], ["H", 1.61, -2.92, 0.02], ["Al", 4.91, -10.19, -7.33], ["Al", 4.75, -16.15, -4.41], ["Al", 4.78, -13.18, -4.37], ["Al", 4.72, -13.18, -1.53], ["Al", 4.91, -10.22, -4.39], ["Al", 4.94, -10.26, -1.46], ["Al", 4.89, -10.24, 1.55], ["Al", 4.76, -10.13, 4.46], ["Al", 4.7, -7.38, -7.33], ["Al", 4.85, -7.32, -4.42], ["Al", 4.89, -7.3, -1.45], ["Al", 4.85, -7.34, 1.52], ["Al", 4.86, -7.37, 4.42], ["Al", 4.63, -4.39, -7.35], ["Al", 4.79, -4.36, -4.35], ["Al", 4.85, -4.37, -1.48], ["Al", 4.86, -4.37, 1.48], ["Al", 8.05, -10.21, -7.42], ["Al", 4.75, -13.21, 1.63], ["Al", 4.8, -1.52, -1.46], ["Al", 4.87, -1.42, 1.49], ["Al", 8.2, -16.19, -4.37], ["Al", 8.15, -13.18, -4.38], ["Al", 8.08, -13.22, -1.47], ["Al", 7.98, -10.2, -4.31], ["Al", 8.01, -10.23, -1.45], ["Al", 8.14, -10.25, 1.5], ["Al", 8.16, -10.24, 4.41], ["Al", 8.24, -7.33, -7.37], ["Al", 8.1, -7.31, -4.37], ["Al", 8.02, -7.28, -1.45], ["Al", 8.04, -7.32, 1.47], ["Al", 8.08, -7.39, 4.39], ["Al", 11.53, -13.3, -4.49], ["Al", 8.28, -4.34, -7.43], ["Al", 8.14, -4.33, -4.34], ["Al", 7.95, -4.48, -1.44], ["Al", 7.98, -4.47, 1.44], ["Al", 11.24, -10.32, -7.29], ["Al", 8.19, -13.22, 1.5], ["Al", 8.08, -1.4, -1.48], ["Al", 8.08, -1.45, 1.45], ["Al", 11.32, -7.29, -7.29], ["Al", 8.22, -10.25, 7.29], ["Al", 11.51, -13.24, -1.34], ["Al", 11.33, -10.26, -4.36], ["Al", 11.33, -10.26, -1.41], ["Al", 11.47, -10.37, 1.42], ["Al", 11.43, -10.31, 4.36], ["Al", 11.33, -7.33, -4.38], ["Al", 11.31, -7.35, -1.42], ["Al", 11.43, -7.26, 1.39], ["Al", 11.4, -7.37, 4.36], ["Al", 14.69, -13.21, -4.42], ["Al", 11.42, -4.37, -7.3], ["Al", 11.33, -4.48, -4.46], ["Al", 11.4, -4.4, -1.42], ["Al", 11.48, -4.46, 1.37], ["Al", 11.31, -4.32, 4.33], ["Al", 11.35, -13.05, 1.4], ["Al", 11.45, -1.44, -1.49], ["Al", 11.56, -1.39, 1.3], ["Al", 14.65, -7.37, -7.34], ["Al", 11.42, 1.44, 1.4], ["Al", 14.74, -13.18, -1.51], ["Al", 14.6, -10.27, -4.44], ["Al", 14.68, -10.27, -1.46], ["Al", 14.6, -10.23, 1.4], ["Al", 14.59, -10.23, 4.35], ["Al", 14.6, -7.36, -4.42], ["Al", 14.64, -7.35, -1.46], ["Al", 14.57, -7.37, 1.41], ["Al", 14.61, -7.34, 4.37], ["Al", 14.61, -7.33, 7.28], ["Al", 14.72, -4.41, -7.38], ["Al", 14.71, -4.41, -4.38], ["Al", 14.68, -4.4, -1.48], ["Al", 14.63, -4.36, 1.44], ["Al", 14.66, -4.38, 4.34], ["Al", 17.9, -10.28, -4.43], ["Al", 14.68, -1.47, -4.44], ["Al", 14.67, -1.49, -1.48], ["Al", 14.62, -1.53, 1.46], ["Al", 14.61, -1.5, 4.33], ["Al", 14.57, 1.48, 1.45], ["Al", 17.84, -4.41, -7.36], ["Al", 17.82, -13.19, -1.51], ["Al", 17.85, -10.24, -1.48], ["Al", 17.86, -10.24, 1.43], ["Al", 1.68, -13.08, 1.51], ["Al", 17.9, -7.31, -4.4], ["Al", 17.85, -7.33, -1.48], ["Al", 1.65, -10.27, -1.49], ["Al", 1.6, -10.24, 1.54], ["Al", 1.53, -10.28, 4.4], ["Al", 17.87, -4.41, -4.39], ["Al", 17.85, -4.4, -1.49], ["Al", 1.67, -7.27, -1.44], ["Al", 1.66, -7.3, 1.47], ["Al", 4.85, -13.19, -7.35], ["Al", 17.84, -1.48, -4.4], ["Al", 1.67, -4.48, -4.37], ["Al", 1.65, -4.43, -1.44], ["Al", 1.67, -4.4, 1.49], ["Al", 1.6, -1.4, -1.45], ["Al", 4.83, -7.28, -10.24], ["Ir", 0.15, -5.85, 2.94], ["Ir", 19.41, -2.95, -8.82], ["Ir", 3.2, -14.64, -5.86], ["Ir", 3.15, -14.65, -2.94], ["Ir", 3.16, -11.71, -5.86], ["Ir", 3.26, -11.68, -2.93], ["Ir", 3.41, -11.69, 0.04], ["Ir", 3.23, -11.68, 2.99], ["Ir", 3.26, -8.81, -8.81], ["Ir", 3.22, -8.8, -5.82], ["Ir", 3.41, -8.78, -2.9], ["Ir", 3.4, -8.8, 0.01], ["Ir", 3.18, -8.78, 2.94], ["Ir", 3.15, -5.87, -8.8], ["Ir", 3.23, -5.86, -5.85], ["Ir", 3.27, -5.87, -2.92], ["Ir", 3.28, -5.85, 0.02], ["Ir", 3.27, -5.85, 2.95], ["Ir", 3.17, -2.9, -5.82], ["Ir", 3.11, -2.93, -2.89], ["Ir", 3.36, -2.91, 0.03], ["Ir", 3.22, 0.03, 0.02], ["Ir", 6.31, -14.63, -5.89], ["Ir", 6.3, -14.67, -2.81], ["Ir", 6.65, -11.72, -5.86], ["Ir", 6.43, -11.76, -2.92], ["Ir", 6.54, -11.67, 0.03], ["Ir", 6.56, -11.73, 2.85], ["Ir", 6.48, -8.72, -8.8], ["Ir", 6.51, -8.77, -5.87], ["Ir", 6.48, -8.75, -2.92], ["Ir", 6.48, -8.78, 0.04], ["Ir", 6.49, -8.82, 2.97], ["Ir", 6.51, -8.83, 5.89], ["Ir", 6.43, -5.8, -8.83], ["Ir", 6.5, -5.9, -5.81], ["Ir", 6.41, -5.83, -2.95], ["Ir", 6.38, -5.86, 0.02], ["Ir", 6.4, -5.89, 2.96], ["Ir", 6.47, -3.0, -5.82], ["Ir", 6.46, -2.9, -2.93], ["Ir", 6.48, -2.9, -0.01], ["Ir", 6.47, -2.92, 2.93], ["Ir", 6.54, 0.02, 0.07], ["Ir", 9.91, -14.69, -2.96], ["Ir", 9.79, -11.84, -5.8], ["Ir", 9.51, -11.6, -2.91], ["Ir", 9.67, -11.7, -0.03], ["Ir", 9.78, -11.72, 2.94], ["Ir", 9.75, -8.72, -5.84], ["Ir", 9.65, -8.76, -2.92], ["Ir", 9.58, -8.77, -0.08], ["Ir", 9.78, -8.79, 2.99], ["Ir", 9.86, -8.82, 5.82], ["Ir", 9.85, -5.85, -8.79], ["Ir", 9.67, -5.83, -5.85], ["Ir", 9.6, -5.83, -2.91], ["Ir", 9.71, -5.85, 0.01], ["Ir", 9.56, -5.89, 2.94], ["Ir", 9.75, -2.9, -5.9], ["Ir", 9.99, -2.92, -3.05], ["Ir", 9.61, -2.95, 0.04], ["Ir", 9.46, -3.05, 3.0], ["Ir", 9.78, -0.04, -0.01], ["Ir", 13.1, -14.65, -2.95], ["Ir", 12.86, -11.72, -5.89], ["Ir", 13.17, -11.73, -2.95], ["Ir", 13.1, -11.76, -0.05], ["Ir", 13.09, -11.75, 2.89], ["Ir", 12.91, -8.8, -5.87], ["Ir", 12.81, -8.8, -2.92], ["Ir", 12.99, -8.82, -0.04], ["Ir", 12.96, -8.79, 2.87], ["Ir", 13.01, -8.78, 5.82], ["Ir", 13.06, -5.81, -8.79], ["Ir", 12.88, -5.88, -5.87], ["Ir", 13.15, -5.88, -2.96], ["Ir", 13.03, -5.88, -0.06], ["Ir", 13.09, -5.85, 2.9], ["Ir", 13.12, -5.85, 5.8], ["Ir", 13.22, -2.97, -5.95], ["Ir", 13.08, -2.96, -2.88], ["Ir", 13.08, -2.95, -0.04], ["Ir", 12.99, -2.95, 2.89], ["Ir", 13.12, 0.0, -0.06], ["Ir", 12.97, -0.03, 2.9], ["Ir", 16.26, -14.66, -2.97], ["Ir", 16.29, -11.71, -2.99], ["Ir", 16.29, -11.72, -0.04], ["Ir", 16.2, -11.7, 2.81], ["Ir", 16.11, -8.81, -5.88], ["Ir", 16.34, -8.79, -2.97], ["Ir", 16.28, -8.78, -0.03], ["Ir", 16.12, -8.8, 2.89], ["Ir", 16.18, -8.81, 5.82], ["Ir", 16.4, -5.9, -5.88], ["Ir", 16.27, -5.88, -2.95], ["Ir", 16.12, -5.87, 0.0], ["Ir", 16.14, -5.89, 2.88], ["Ir", 16.24, -5.85, 5.81], ["Ir", 16.29, -2.96, -5.87], ["Ir", 16.25, -2.92, -2.94], ["Ir", 16.29, -2.94, 0.0], ["Ir", 16.3, -2.94, 2.93], ["Ir", 16.2, -0.01, 0.1], ["Ir", 16.08, -0.01, 2.92]]}, "notes_on_the_results": {"doubts": ["In r²SCAN, PBEsol and LDA the cells differ so much that the value is over 15% unsure.", "A cell changed its shape by 7%, which a film's surroundings might not allow. So it may no longer have the named structure.", "A relaxation stopped early, with forces of up to 0.08 eV/Å and pressures of up to 0.1 GPa."]}, "run_times": ["relaxations with the learned potential PET-MAD, and not DFT, 5 runs (55 to 237 atoms): 24 to 51 s each on 4 vCPUs (AMD EPYC, Intel Xeon).", "PBEsol relaxation, in VASP, 11 runs (212 to 237 atoms): 726 to 10,141 s each on 32 vCPUs (AMD EPYC, Intel Xeon).", "r²SCAN single point with optical matrix elements, in VASP, 6 runs (212 to 237 atoms): 1,702 to 3,722 s each on 32 vCPUs (AMD EPYC).", "PBEsol single point with optical matrix elements, in VASP, 6 runs (212 to 237 atoms): 1,143 to 2,082 s each on 32 vCPUs (AMD EPYC).", "LDA single point with optical matrix elements, in VASP, 6 runs (212 to 237 atoms): 776 to 2,411 s each on 32 vCPUs (AMD EPYC, Intel Xeon)."]}